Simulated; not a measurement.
{"formula": "V2O5", "space_group": "C2/m", "property": "surface energy and band edges", "of": {"face": "(0 0 1)", "termination": "O, with V at 1.58 Å beneath it as cut"}, "method": {"name": "r²SCAN+rVV10 on a slab, with HSE06 for the band edges that are marked so", "program": "dft", "known_error": "In our tests on ten faces, ionisation energies were on average 0.4 eV off in HSE06 and 0.8 in r²SCAN, and up to 1.1 and 1.7 too low (MgO), and seven faces' affinities 0.3 and 0.4 eV off on average, and up to 0.9 and 1.2; the surface energy is untested."}, "notes": ["The cut breaks no bond between nearest neighbours.", "The slab is bare and stoichiometric. A learned potential (PET-OMat) chose its cut and starting positions, from which r²SCAN+rVV10 relaxed it, with its middle held. A reconstruction may have been missed.", "The remaining notes are on the crystal's structure and ground state.", "The gap in r²SCAN+rVV10 is typically 20 to 30% too narrow, by our tests."], "caution": "The crystal's structure or ground state is in some doubt; see the notes after the results.", "structure": {"cell": {"a": 11.509, "b": 3.539, "c": 4.241, "beta": 90.38}, "sites": [["V", "4i", 0.1483, 0, 0.1091], ["O", "2a", 0, 0, 0], ["O", "4i", 0.1467, 0, 0.4811], ["O", "4i", 0.3186, 0, 0.9988]], "relaxed_in": "r²SCAN+rVV10", "starting_structure": "a calculated one from the Materials Project", "slab": {"atoms": 42, "thickness_A": 25.4, "surface_cell": {"a": 3.54, "b": 6.02, "gamma": 72.9}}}, "values": {"surface_energy_J_per_m2": 0.26, "ionisation_energy_eV": 8.75, "electron_affinity_eV": 6.84, "ionisation_energy_hse06_eV": 9.49, "electron_affinity_hse06_eV": 6.35, "gap_at_face_eV": 1.91, "tensile_surface_stress_averaged_over_directions_N_per_m": 0.8, "outer_atoms_move_out_from_slab_middle_A": {"O": 0.01}}, "measured": ["Measured on V2O5 (Pmmn): electron affinity 6.46 eV."], "ground_state": {"method": "r²SCAN+rVV10", "program": "dft", "energy_above_hull_meV_per_atom": 15, "magnetic_order": "none"}, "notes_on_the_results": {"notes": ["The remaining notes are on the crystal's structure and ground state.", "The crystal's relaxation began in space group P-1 with 14 atoms in the primitive cell, and ended within 0.03 Å of the higher symmetry of space group C2/m.", "The crystal lies 15 meV per atom above another structure of this formula, one from our own calculations in space group P4/n."]}, "run_times": {"this_property": ["The learned potential PET-OMat, first guess at the structure, which DFT may not use (7 atoms): 9 s on 4 vCPUs (Intel Xeon).", "The learned potential PET-OMat, screening and relaxations of candidate slabs, 2 runs (at most 128 atoms): 2.4 min (1 face) and 3.4 min (14 faces) on 16 vCPUs (Intel Xeon).", "r²SCAN+rVV10 relaxation in a fixed cell, 4 runs (cell with vacuum): from 12 s (28 atoms, 15 k-points, 5 steps) to 29 s (35 atoms, 9 k-points, 10 steps) on 16 vCPUs, summing to 82 s.", "r²SCAN+rVV10 single point, 4 runs: from 5 s (7 atoms, 6×6×6 k-mesh) to 27 s (28 atoms, 36 k-points, cell with vacuum) on 4 vCPUs, summing to 52 s.", "r²SCAN+rVV10 single point, 4 runs (cell with vacuum): from 8 s (35 atoms, 6 k-points) to 21 s (56 atoms, 12 k-points) on 16 vCPUs (AMD EPYC), summing to 57 s.", "r²SCAN+rVV10 single point with band energies, 2 runs (cell with vacuum): 28 s (42 atoms, 36 k-points, bands at 31 k-points) and 37 s (56 atoms, 12 k-points, bands at 29 k-points) on 16 vCPUs (AMD EPYC).", "r²SCAN+rVV10 single point with band energies, 2 runs (7 atoms, bands at 1 k-point): 3 s (72 k-points) and 4 s (120 k-points) on 4 vCPUs (AMD EPYC).", "HSE06 single point with band energies (7 atoms, 120 k-points, bands at 3 k-points): 12 s on 16 vCPUs (AMD EPYC).", "HSE06 single point, 2 runs (cell with vacuum): 2.3 min (28 atoms, 8 k-points) and 5.3 min (35 atoms, 6 k-points) on 16 vCPUs (AMD EPYC).", "Together these used 4.6 vCPU-hours.", "These runs were for 2 cuts of its faces together."]}}